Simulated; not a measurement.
{"formula": "Mg2V3O8", "space_group": "P6_3mc", "property": "magnetic ordering temperature, exchange couplings and magnons", "method": {"name": "r²SCAN+U (U = 1 eV on V) fit to collinear orders' energies, with a classical Monte Carlo", "program": "The DFT code and UppASD 6.0.2", "known_error": "On oxides and fluorides with a U it was mostly too low, and came within a quarter of the measured ordering temperature for 7 of 9 in our first test but only 1 of 11 in a second, where it gave 0.1 to 2 times the measured one, and it was far too high for a ferromagnetic iodide."}, "notes": ["These values belong to the calculated collinear order, which may well not be the real one, and another order would have others.", "The couplings are from the energies of collinear orders, with the relaxed crystal held. 12 runs were made, in cells of up to 52 atoms. The k-meshes have 45 to 75 points.", "The Curie–Weiss temperature is much rougher than an ordering temperature, and can have the wrong sign where couplings compete.", "A coupling's neighbours are the number of such pairs that an atom of its first site has, on average.", "With the same couplings, quantum spins S would have mean-field and Curie–Weiss temperatures (S + 1)/S times as large as these classical ones.", "With a U the couplings and magnons may still be too strong. Classical spins order too low, which can hide that in the temperature.", "The remaining notes are on the crystal's structure and ground state.", "r²SCAN+U can choose the wrong magnetic order, or give one to a crystal that really has none.", "A U can give moments to a compound with one d electron that really has none, as it does the metal SrVO₃, and VO₂, whose ions really pair."], "caution": "Some of these results are doubtful; see the notes after them.", "values": {"curie_temperature_K": 50, "mean_field_temperature_K": 114, "curie_weiss_temperature_K": 114, "model_keeps_the_order": true, "magnon_bandwidth_meV": 88, "spin_wave_stiffness_meV_Å2": 48, "exchange_stiffness_pJ_per_m": 0.42, "mean_spins_with_what_they_induce_μB": {"V": 1.0}, "chief_couplings": [{"pair": "V–V", "distance_Å": 2.82, "neighbours": 2, "J_meV": 10.1}, {"pair": "V–V", "distance_Å": 2.99, "neighbours": 2, "J_meV": 4.4}, {"pair": "V–V", "distance_Å": 4.96, "neighbours": 4, "J_meV": 0.09}, {"pair": "V–V", "distance_Å": 5.71, "neighbours": 2, "J_meV": 0.06}]}, "structure": {"cell": {"a": 5.808, "c": 9.378}, "sites": [["Mg", "2b", "1/3", "2/3", 0], ["Mg", "2b", "1/3", "2/3", 0.4034], ["V", "6c", 0.1617, 0.8383, 0.6792], ["O", "2a", 0, 0, 0.067], ["O", "2b", "1/3", "2/3", 0.7903], ["O", "6c", 0.1641, 0.8359, 0.2765], ["O", "6c", 0.4823, 0.5177, 0.5597]], "relaxed_in": "r²SCAN+U (U = 1 eV on V)", "starting_structure": "a calculated one from the Materials Project"}, "ground_state": {"method": "r²SCAN+U", "program": "dft", "energy_above_hull_meV_per_atom": 53, "magnetic_order": "ferromagnetic", "kind_of_order_is_decided_in_this_method": false}, "notes_on_the_results": {"notes": ["They are fitted to E = −Σ J e·e over pairs of unit vectors, so a positive J favours parallel spins. There are 7 couplings, out to 5.8 Å, which take in those of longer bonds. Of the couplings, 3 are too small to tell from none, and taken as none. The fit misses the energies by 0.09 meV per spin, where those energies span 20 meV per spin.", "All of one atom's couplings add up to: V +29.4 meV.", "In the model this order is stable against every small turn, so no spiral, canting or other order lies lower.", "In one direction its order has next to no stiffness, since its layers or chains are hardly coupled or since couplings cancel, and a lone layer or chain of such spins never quite orders. So the Monte Carlo's figure is only an estimate: the temperature at which the order spreads across the finite sample that was simulated, or across one of its layers. Whether and where the real crystal orders would depend on its anisotropy and on quantum fluctuations, which are left out.", "The magnons are from linear spin-wave theory without anisotropy. Their stiffness is the geometric mean of three principal values that run from 11 to 100 meV Å².", "The remaining notes are on the crystal's structure and ground state.", "Another structure of this formula, one from the Materials Project in space group P31c, lies 10 meV per atom below the crystal.", "The magnetic order is undecided, since the lowest states are too close to rank with confidence."]}, "run_times": {"this_property": ["r²SCAN+U single point, 10 runs (spin-polarised): from 24 s (26 atoms, 75 k-points) to 71 s (52 atoms, 45 k-points) on 16 vCPUs, summing to 6.8 min.", "r²SCAN+U single point, 2 runs (26 atoms, 75 k-points, spin-polarised): 27 to 31 s each on 4 vCPUs (AMD EPYC).", "UppASD, classical Heisenberg Monte Carlo temperature scan with the model's ground state and spin waves (6 spins and 30 couplings per cell, supercells of some thousands of spins): 41 s on 16 vCPUs (AMD EPYC).", "Together these used 2.1 vCPU-hours."]}}